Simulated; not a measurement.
{"formula": "MnZrS4", "space_group": "P2/m", "property": "magnetic ground state among collinear orders", "method": {"name": "r²SCAN+rVV10", "program": "dft", "known_error": "On insulators without a U in our tests, it told rightly whether a magnet has a net moment or is an antiferromagnet in 124 of 135, missed measured ordered moments by 0.4 μB on average, and gave an order to 9 of 22 that really have none. Its competing phases and elements may have used any of our builds. Put on one zero, their energies agreed within 0.13 meV per atom in nine of ten, but about one magnetic run in fifty ended in another state."}, "notes": ["The moments are spins alone, and a site's is that within a sphere whose radius is about 0.4 of its atom's shortest bond.", "A label such as S2 counts that element's sites, in the structure's order.", "Without a U, the gap in r²SCAN+rVV10 of a compound with moments on an open d shell can be several times too narrow."], "caution": "Some of these results are doubtful; see the notes after them.", "values": {"magnetic_order": "antiferromagnetic", "kind_of_order_is_decided_in_this_method": true, "net_moment_μB_per_formula_unit": 0.0, "site_moments_μB": {"Mn": [3.05, -3.05], "S2": [0.07, -0.07]}, "list_of_orders": [{"order": "the ground state's order (spins opposed in none of the Mn–Mn pairs at 3.54 Å, none at 5.75 Å and all at 6.04 Å)", "energy_meV_per_magnetic_atom": -9.9}, {"order": "spins opposed in none of the Mn–Mn pairs at 3.54 Å, all at 5.75 Å and all at 6.04 Å", "energy_meV_per_magnetic_atom": -8.3}, {"order": "parallel spins", "energy_meV_per_magnetic_atom": 0}, {"order": "spins opposed in none of the Mn–Mn pairs at 3.54 Å, all at 5.75 Å and none at 6.04 Å", "energy_meV_per_magnetic_atom": 1.3}, {"order": "spins opposed in all of the Mn–Mn pairs at 3.54 Å, all at 5.75 Å and none at 6.04 Å", "energy_meV_per_magnetic_atom": 25}]}, "structure": {"cell": {"a": 6.035, "b": 3.533, "c": 5.752, "beta": 89.4}, "sites": [["Mn", "1a", 0, 0, 0], ["Zr", "1e", 0.5, 0.5, 0], ["S", "2m", 0.312, 0, 0.2514], ["S", "2n", 0.1443, 0.5, 0.765]], "relaxed_in": "r²SCAN+rVV10", "starting_structure": "a calculated one from the Alexandria database"}, "ground_state": {"method": "r²SCAN+rVV10", "program": "dft", "energy_above_hull_meV_per_atom": 106}, "notes_on_the_results": {"notes": ["By their coarse meshes of k-points, the list's energies can be several meV off.", "Spins are parallel out to 5.75 Å, and opposed in all of the Mn–Mn pairs at 6.03 Å and in none at 6.75 Å. The spins form alternating (100) layers, 6.0 Å apart.", "This is the lowest state found from 13 collinear starts. The list's distances and energies, per Mn, are from rougher runs with fewer k-points, on the structure relaxed from parallel spins. With the two compared states relaxed and with the full k-points, this state lies 10.0 meV per Mn below parallel spins. The list leaves out further states, from +9.9 up."]}}